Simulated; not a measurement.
{"formula": "Rb2US4", "space_group": "I4/mmm", "property": "relaxed structure and formation energy", "method": {"name": "r²SCAN+rVV10", "program": "dft", "known_error": "On compounds of Pa to Cm in our tests, with or without rVV10, it missed over 50 measured formation enthalpies by 0.07 to 0.08 eV per atom and 147 volumes by 2.2% on average. Its competing phases and elements may have used any of our builds. Put on one zero, their energies agreed within 0.13 meV per atom in nine of ten, but about one magnetic run in fifty ended in another state."}, "notes": ["A learned potential took the relaxation's first steps, and DFT finished it. No distortion of lower symmetry was looked for, except any that an order of spins or orbitals brings, so the crystal may be unstable against one.", "The values with spin–orbit coupling rest on a further run, with no atom moved. All the others leave it out. With Pa to Cm we haven't tested the coupling's effect on the formation energy against measurement, and it can differ much between functionals and between programs.", "The hull is built from a list of measured and predicted phases of these elements, in the same method. Most of those were relaxed by a learned potential and then loosely by DFT, which in a few left the potential's cell as it was.", "In our tests the cohesive energies of Th to Cm missed by up to 1 eV per atom.", "A label such as S1 counts that element's sites, in the structure's order.", "The formation energy is relative to bcc Rb, α-U and orthorhombic S₈.", "Our list of phases has no other structure of this formula, so none was compared.", "Uranium has no stable isotope, so this crystal is radioactive.", "Its two gaps alone don't show whether spin–orbit coupling has inverted the bands.", "With spin–orbit coupling a gap in r²SCAN+rVV10 is usually too narrow, unless the bands are inverted, so it needn't be nearer the real one than the gap without."], "caution": "Some of these results are doubtful; see the notes after them.", "values": {"formation_energy_eV_per_atom": -1.484, "energy_above_hull_meV_per_atom": 25, "cohesive_energy_eV_per_atom": 4.34, "band_gap_eV": 0.67, "gap_is_direct": true, "least_direct_gap_eV": 0.67, "density_g_per_cm3": 4.11, "volume_Å3_per_atom": 31.02, "magnetic_order": "none", "formation_energy_with_spin_orbit_eV_per_atom": -1.504, "band_gap_with_spin_orbit_eV": 0.33, "least_direct_gap_with_spin_orbit_eV": 0.33, "dimensions_of_bonding": 3, "is_polar": false, "nearest_neighbours_Å": {"U–S": 2.45, "Rb–S": 3.34}, "neighbours": {"Rb": "9 S (1 at 3.34, 4 at 3.51 and 4 at 3.65 Å)", "U": "6 S (2 at 2.45 and 4 at 2.58 Å) [US₆ octahedron]", "S1": "2 U at 2.58 Å (180° apart) and 4 Rb at 3.51 Å", "S2": "1 U at 2.45 Å and 5 Rb (1 at 3.34 and 4 at 3.65 Å)"}, "lowest_mixture_of_other_formulas": [{"formula": "RbUS3", "space_group": "Pm-3m", "share_of_atoms": 0.446, "formation_energy_eV_per_atom": -1.635, "structure_is_from": "Alexandria"}, {"formula": "Rb3US4", "space_group": "P2/c", "share_of_atoms": 0.429, "formation_energy_eV_per_atom": -1.603, "structure_is_from": "Alexandria"}, {"formula": "Rb2S5", "space_group": "P2_12_12_1", "share_of_atoms": 0.125, "formation_energy_eV_per_atom": -0.74, "structure_is_from": "the Materials Project"}], "energy_above_that_mixture_meV_per_atom": 25}, "structure": {"cell": {"a": 5.155, "c": 16.341}, "sites": [["Rb", "4e", 0, 0, 0.3542], ["U", "2a", 0, 0, 0], ["S", "4c", 0, 0.5, 0], ["S", "4e", 0, 0, 0.1498]], "relaxed_in": "r²SCAN+rVV10", "before_relaxation": {"source": "a calculated one, made by putting other elements into a structure from the Materials Project or the Crystallography Open Database and relaxing it with the learned potential PET-OMat", "space_group": "I4/mmm", "cell": {"a": 5.206, "c": 16.663}, "sites": [["Rb", "4e", 0, 0, 0.3541], ["U", "2a", 0, 0, 0], ["S", "4c", 0, 0.5, 0], ["S", "4e", 0, 0, 0.1474]]}}, "notes_on_the_results": {"notes": ["With a gap as narrow as this crystal's, r²SCAN+rVV10 can put the wrong valley lowest, as it does in Ge.", "Through its 6 S, U shares corners with 4 U (U–S–U 180°). That count leaves out Rb.", "The relaxed crystal is itself among the listed phases, one from Alexandria.", "No moments survive from a start with parallel spins.", "The band gap is direct, at the zone-boundary point k = (0.5, 0.5, 0). Here k is in the reciprocal axes of the conventional cell.", "At its size, the gap in r²SCAN+rVV10 is typically 20 to 40% too narrow, by our tests, and can be under half the real one."]}, "run_times": {"relaxation_and_ground_state": ["r²SCAN+rVV10 single point, 4 runs (7 atoms): from 7 s (256 k-points) to 13 s (200 k-points) on 4 vCPUs, summing to 40 s.", "r²SCAN+rVV10 relaxation (7 atoms, 100 k-points, 5 steps): 33 s on 4 vCPUs (Intel Xeon 6975P-C).", "r²SCAN+rVV10 single point with band energies, 2 runs (7 atoms, 100 k-points): 7 s (bands at 4 k-points) and 43 s (bands at 61 k-points) on 4 vCPUs.", "r²SCAN+rVV10+SOC single point with band energies (7 atoms, 75 k-points, bands at 10 k-points): 4 s on 16 vCPUs (AMD EPYC 9R45).", "r²SCAN+rVV10+SOC single point with band energies (7 atoms, 75 k-points, with a search for the band edges over many further k-points): 10 s on 4 vCPUs (AMD EPYC 9R45).", "Together these used 9.9 vCPU-minutes."]}}